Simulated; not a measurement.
{"formula": "C8H24N7Ta", "space_group": "C2/m", "property": "Bader charges", "method": {"name": "r²SCAN+rVV10, with Bader's analysis of the density", "program": "our DFT code", "known_error": "In our tests on over 100 crystals, our DFT code's and VASP's mean charges of an element differed by 0.01 e in the median, and by about 0.3 e at most, in perchlorates, where our DFT code's match a calculation with all the electrons."}, "notes": ["Sites are numbered by element in the order of the structure's list, and are given only where an element's atoms differ by 0.05 e or more.", "A Bader charge is not an oxidation state: in a salt it's usually smaller, and in an alloy it also counts how the atoms share the space.", "Our own script averages the atoms' charges, and gives any maximum of the density on a bond between two like atoms of a non-metal or metalloid to those atoms.", "The values leave out spin–orbit coupling.", "The remaining notes are on the crystal's structure and ground state.", "r²SCAN makes azides too stable beside N₂. So an azide can seem stable though the real one would release energy by giving off N₂.", "In a crystal of molecules, the gap in r²SCAN+rVV10 was typically 35 to 45% narrower than by G₀W₀ in our tests."], "structure": {"cell": {"a": 10.771, "b": 11.922, "c": 11.049, "beta": 109.25}, "sites": [["Ta", "4i", 0.2453, 0, 0.2115], ["C", "4i", 0.012, 0, 0.327], ["C", "4i", 0.2292, 0, 0.4773], ["C", "8j", 0.0142, 0.3428, 0.7233], ["C", "8j", 0.1891, 0.2746, 0.6561], ["C", "8j", 0.1951, 0.4, 0.0213], ["N", "4g", 0, 0.1197, 0], ["N", "4i", 0.1501, 0, 0.3424], ["N", "4i", 0.3021, 0, 0.0525], ["N", "8j", 0.0837, 0.122, 0.0996], ["N", "8j", 0.1434, 0.3671, 0.7158], ["H", "4i", 0.0471, 0, 0.7743], ["H", "4i", 0.334, 0, 0.4895], ["H", "8j", 0.0166, 0.408, 0.2236], ["H", "8j", 0.0152, 0.0741, 0.6279], ["H", "8j", 0.0125, 0.2621, 0.7708], ["H", "8j", 0.0589, 0.3379, 0.3731], ["H", "8j", 0.1125, 0.4027, 0.0588], ["H", "8j", 0.1144, 0.2512, 0.5647], ["H", "8j", 0.1852, 0.3251, 0.9625], ["H", "8j", 0.2087, 0.1999, 0.7177], ["H", "8j", 0.2084, 0.0741, 0.5268], ["H", "8j", 0.2146, 0.109, 0.8955], ["H", "8j", 0.2204, 0.2032, 0.3617]], "relaxed_in": "r²SCAN+rVV10", "starting_structure": "a measured one from the Crystallography Open Database"}, "values": {"mean_charges_e": {"Ta": 2.69, "C": 0.34, "N": -0.82, "H": 0.01}, "charges_of_unlike_sites_e": {"N1": -0.19, "N2": -1.25, "N3": -1.23, "N4": -0.29, "N5": -1.25}, "mean_basin_volumes_Å3": {"Ta": 10.3, "C": 8.8, "N": 12.6, "H": 6.7}}, "ground_state": {"method": "r²SCAN+rVV10", "program": "our DFT code", "energy_above_hull_meV_per_atom": 200, "magnetic_order": "none"}, "run_times": {"this_property": ["Our DFT code, r²SCAN+rVV10 single point with Bader charges (80 atoms, 75 k-points): 28 s on 16 vCPUs (AMD EPYC)."]}}